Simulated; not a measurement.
{"property": "migration barrier of a dopant or an impurity", "host": "GaAs", "host_structure": "zinc-blende", "guest": "Sn", "defect": "interstitial Sn", "charge": 2, "unpaired_electrons": 0, "choice_of_charge": "A rough first look in r²SCAN tried the charges +4, +2 and 0, and set aside +4, for which it had no lowest form that held its carriers. This one was taken as the lowest of the rest over part of the gap. It needn't be the stable one at a given Fermi level.", "definition": "The highest point of the lowest path that was found on which the guest can travel without end in at least one direction, counted from the defect's lowest form (a form is a relaxed local minimum), at a fixed charge and spin. As for diffusion in equilibrium, the path needn't pass through that form, though a guest that starts there has to get out of it first. The guest may take a host atom's site while that atom stays beside it (within 3.3 Å for the lowest form, unless the path has a lower one, and about 4.7 Å on the way, or 0.3 Å more in the larger cell). It leaves out the energy to form the defect, and any trapping at others.", "method": "Plane-wave PAW DFT in our DFT code, on the host's r²SCAN lattice, with the supercell fixed and all atoms free. Forms were relaxed from many starts and joined by climbing-image elastic bands, in r²SCAN at 420 eV, in 64 sites with 2×2×2 k-points. The search then went on from its low forms and hops in 216 sites with one mean-value k-point. In all it took 94 relaxations and 55 bands in r²SCAN. r²SCAN's barrier is from single points on the deciding structures, at 520 eV with 2×2×2 k-points. HSE06's adds to each of those the change from r²SCAN to HSE06 in the 64-site cell, where both relaxed the forms and the bands. HSE06 had no search of its own. The barrier has no spin polarisation. Single points at 420 eV, with the searches' k-points, then tested the lowest form and the highest saddle against r²SCAN's triplet and, if that lay under 2.5 eV above, against a start with opposite spins. Warnings about magnetism can come from those. A charged cell has a uniform background, and no correction, which would nearly cancel in a barrier. There is no zero-point, thermal, spin–orbit or added dispersion term.", "known_errors": "Against measured barriers of interstitials, r²SCAN missed 13 in covalent semiconductors, mostly silicon, by 0.11 eV on average (at worst 0.75 too low); 5 of H, Li and He in TiO₂, SnO₂ and In₂O₃ by 0.42 eV on average (at worst 1.15 too low); and 10 loosely measured ones, most in nitrides, by 0.43 eV on average (at worst 1.15 too low). HSE06 did about as well. None was of a halogen or in HfO₂, ZrO₂ or Al₂O₃, and a measured barrier can include trapping or be along a harder direction. The search can miss a lower form or path. A second one, with other random starts and twice the effort, moved 3 of 97 barriers by over 0.1 eV. VASP, on the same structures, came within 0.02 eV of 18 r²SCAN barriers of closed-shell defects in hosts with a gap, on average, and 0.11 at worst.", "migration_barrier_eV": {"r2SCAN": 1.25, "HSE06": 1.27}, "r2SCAN_barrier_is_for_travel": "in all three dimensions", "directions": {"about": "These are r²SCAN's as relaxed, and those by extent count from form A. Directions and planes are in the conventional cell, and stand for their equivalents, which together may span more dimensions than one path does. All but the lowest had a lighter search, and so are upper bounds.", "r2SCAN_barriers_by_extent_of_travel_eV": {"in all three dimensions": 1.24}, "if_it_never_rests_on_a_host_site": {"r2SCAN_barrier_eV": 0.99, "from_a_form_whose_r2SCAN_energy_is_eV": 0.33, "which_is": "Sn between the sites. Nearest to the guest are 4 Ga at 2.75 Å and 6 As at 2.91 to 2.92 Å."}}, "path": {"about": "Structures and energies here are r²SCAN's as relaxed, before the final single points, and energies count from form A. A letter stands for all of a form's copies by symmetry, and a hop may be taken either way. Up to five of the lowest forms are listed, with those on the path. Other atoms than those named may lie well off their sites.", "forms": {"A": {"r2SCAN_energy_eV": 0.0, "is": "Sn on a site of Ga, with a displaced Ga atom 2.8 Å from it. Nearest to the guest are 4 As at 2.60 to 2.66 Å and 1 Ga at 2.78 Å."}, "B": {"r2SCAN_energy_eV": 0.18, "is": "Sn on a site of Ga, with a displaced Ga atom 3.0 Å from it. Nearest to the guest are 4 As at 2.59 to 2.68 Å and 1 Ga at 3.04 Å."}, "C": {"r2SCAN_energy_eV": 0.33, "is": "Sn between the sites. Nearest to the guest are 4 Ga at 2.75 Å and 6 As at 2.91 to 2.92 Å."}, "D": {"r2SCAN_energy_eV": 0.77, "is": "Sn between the sites. Nearest to the guest are 4 As at 2.66 to 2.67 Å and 6 Ga at 3.00 Å."}, "E": {"r2SCAN_energy_eV": 1.23, "is": "Sn 0.7 Å from a site of As, with a displaced As atom 2.4 Å from it. Nearest to the guest are 1 As at 2.43 Å, 1 Ga at 2.57 Å and 3 Ga at 3.01 to 3.02 Å."}}, "hops": [{"hop": 1, "between": ["C", "A"], "largest_moves": "Ga by 2.6 Å and Sn by 2.4 Å", "r2SCAN_energies_along_it_eV": [0.33, 0.47, 0.72, 0.99, 1.24, 0.8, 0.15, 0.0], "is_the_highest": true}], "a_sequence_of_hops_that_repeats": [1, 1], "at_the_highest_saddle": "Nearest to the guest are 3 As at 2.55 to 2.71 Å, 1 Ga at 2.84 Å and 1 Ga at 3.07 Å."}, "r2SCAN_as_relaxed_by_sites_in_the_supercell_eV": {"64": 1.28, "216": 1.24, "64, for the larger cell's form and saddle": 1.28}, "structures": {"about": "The cells are the host's r²SCAN ones. The atoms are those within 4.5 Å of the guest, in Å from it, as r²SCAN relaxed them. The saddle needn't lie beside the lowest form.", "space_group": "F-43m (216)", "conventional_cell_ang": [[5.667, 0.0, 0.0], [0.0, 5.667, 0.0], [0.0, 0.0, 5.667]], "supercell_ang": [[0.0, 0.0, 17.001], [17.001, 0.0, 0.0], [0.0, 17.001, 0.0]], "lowest_form": ["Sn 0.00 0.00 0.00", "As 1.50 -1.50 1.50", "As -1.55 -1.51 -1.54", "As 1.50 1.55 -1.55", "As -1.55 1.54 1.51", "Ga -1.61 1.60 -1.60", "Ga 2.84 -2.84 -0.07", "Ga 2.84 0.07 2.84", "Ga -0.08 -2.84 2.84", "Ga 2.85 0.01 -2.93", "Ga -0.02 -2.85 -2.93", "Ga 2.85 2.93 -0.01", "Ga -0.02 2.93 2.85", "Ga -2.94 -2.85 -0.01", "Ga -2.94 0.01 2.85", "Ga -3.02 -0.07 -3.02", "Ga 0.06 3.02 -3.02", "Ga -3.03 3.02 0.07"], "highest_saddle": ["Sn 0.00 0.00 0.00", "As 2.30 0.77 -0.77", "As -1.00 0.69 2.42", "As -1.00 -2.42 -0.69", "Ga -0.28 -1.99 2.00", "Ga 0.66 2.12 -2.12", "Ga -2.37 2.08 0.86", "Ga -2.37 -0.86 -2.08", "As -0.81 3.39 -0.57", "As -0.81 0.57 -3.39", "As -3.69 0.57 -0.57", "As 2.12 -2.34 2.34", "Ga 3.53 2.07 0.91", "Ga 3.53 -0.91 -2.07", "Ga 0.65 2.02 3.73", "Ga 0.65 -3.73 -2.02"]}, "warnings_in_any_run_including_those_set_aside": {"cutoff_below_recommended": "The cutoff of 420 eV is below the recommended 500 eV.", "neb_end_point": "The last end point has a residual force of 0.0627 eV/Å, so the barrier from this end point is underestimated.", "lost_moment": "An atom or the cell lost its initial magnetic moment."}, "run_times": ["a first look at one charge, with several r²SCAN relaxations side by side, in our DFT code (65 atoms): 633 s on 16 vCPUs (AMD EPYC).", "a stretch of the search, which is many r²SCAN relaxations and elastic bands, in our DFT code, 4 runs (65 atoms): 4,086 to 6,263 s each on 16 vCPUs (AMD EPYC).", "r²SCAN single point, in our DFT code, 2 runs (65 atoms): 59 to 65 s each on 16 vCPUs (AMD EPYC).", "a stretch of the search, which is many r²SCAN relaxations and elastic bands, in our DFT code, 2 runs (217 atoms): 654 to 6,353 s each on 32 vCPUs (AMD EPYC).", "r²SCAN single point, at the higher cutoff and on the finer mesh, in our DFT code, 5 runs (217 atoms): 538 to 670 s each on 16 vCPUs (AMD EPYC).", "relaxations in r²SCAN and then in HSE06, in our DFT code, 2 runs (65 atoms): 444 to 473 s each on 16 vCPUs (AMD EPYC).", "elastic bands in r²SCAN and then in HSE06, with their ends' relaxations, in our DFT code, 3 runs (65 atoms): 2,011 to 2,347 s each on 16 vCPUs (AMD EPYC).", "HSE06 single point, in our DFT code (65 atoms): 365 s on 16 vCPUs (AMD EPYC).", "r²SCAN single points that test a closed shell against spin-polarised states, in our DFT code (217 atoms): 924 s on 32 vCPUs (AMD EPYC).", "r²SCAN and HSE06 single points that test a closed shell against spin-polarised states, in our DFT code, 2 runs (65 atoms): 1,800 to 2,408 s each on 16 vCPUs (AMD EPYC).", "r²SCAN and HSE06 single points that test a closed shell against spin-polarised states, in our DFT code (65 atoms): 966 s on 32 vCPUs (AMD EPYC)."]}